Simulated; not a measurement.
{"formula": "Sr2Zr7O16", "space_group": "R-3", "property": "infrared spectrum", "method": {"name": "r²SCAN, from the harmonic vibrations at Γ and the Born charges", "program": "dft", "known_error": "In our tests of r²SCAN on 200 measured infrared and Raman lines of 41 crystals, half of the frequencies were within 1.6% and nine in ten within 7%, soft ones worst, but no intensity was compared with a measurement."}, "notes": ["By symmetry, the optical modes are 12Ag + 12Eg, seen in Raman spectra alone; and 12Au + 12Eu, seen in infrared spectra alone.", "The lines are at their harmonic, transverse frequencies. Stability away from Γ wasn't calculated. Only some are described one by one, mostly the strongest. Intensities are areas, averaged over directions and for a mole of the formula as it's written. A relative one has the largest as 100, and is null where symmetry forbids the line. Brackets give the direction of the field that is absorbed. Only the main shares of the kinetic energy are given. A line with no motion named may still stretch bonds.", "The remaining notes are on the crystal's structure and ground state.", "The gap in r²SCAN is typically 20 to 30% too narrow, by our tests."], "caution": "Some of these results are doubtful; see the notes after them.", "structure": {"cell": {"a": 6.417, "c": 26.834}, "sites": [["Sr", "6c", 0, 0, 0.3335], ["Zr", "3a", 0, 0, 0], ["Zr", "18f", 0.0016, 0.3715, 0.885], ["O", "6c", 0, 0, 0.2368], ["O", "6c", 0, 0, 0.4283], ["O", "18f", 0.0056, 0.2802, 0.9577], ["O", "18f", 0.0134, 0.2898, 0.1367]], "relaxed_in": "r²SCAN", "starting_structure": "a calculated one from the Materials Project"}, "values": {"infrared_active_lines": 24, "strongest_line_cm-1": 348, "its_intensity_km_per_mol": 5286, "total_intensity_km_per_mol": 29584, "highest_polar_longitudinal_frequency_cm-1": 731, "lines": [{"frequency_cm-1": 107, "symmetry": "Eu (⊥ c)", "relative_intensity": 0, "raman_active": false, "kinetic_energy": "Sr 58%, Zr 32%"}, {"frequency_cm-1": 216, "symmetry": "Au (∥ c)", "relative_intensity": 24, "raman_active": false, "kinetic_energy": "O 58%, Zr 31%"}, {"frequency_cm-1": 248, "symmetry": "Eu (⊥ c)", "relative_intensity": 43, "raman_active": false, "kinetic_energy": "Zr 50%, O 48%"}, {"frequency_cm-1": 281, "symmetry": "Eu (⊥ c)", "relative_intensity": 40, "raman_active": false, "kinetic_energy": "O 65%, Zr 34%"}, {"frequency_cm-1": 302, "symmetry": "Eu (⊥ c)", "relative_intensity": 99, "raman_active": false, "kinetic_energy": "O 84%, Zr 16%"}, {"frequency_cm-1": 342, "symmetry": "Eu (⊥ c)", "relative_intensity": 92, "raman_active": false, "kinetic_energy": "O 71%, Zr 29%"}, {"frequency_cm-1": 348, "symmetry": "Au (∥ c)", "relative_intensity": 100, "raman_active": false, "kinetic_energy": "O 64%, Zr 36%"}, {"frequency_cm-1": 387, "symmetry": "Au (∥ c)", "relative_intensity": 41, "raman_active": false, "kinetic_energy": "O 85%, Zr 15%", "motion": "stretches Zr–O"}, {"frequency_cm-1": 579, "symmetry": "Eu (⊥ c)", "relative_intensity": 30, "raman_active": false, "kinetic_energy": "O 98%", "motion": "stretches Zr–O"}, {"frequency_cm-1": 774, "symmetry": "Ag", "relative_intensity": null, "raman_active": true, "kinetic_energy": "O 95%", "motion": "stretches Zr–O"}], "all_absorbing_lines_cm-1": [107, 130, 155, 182, 190, 216, 248, 253, 278, 281, 297, 302, 342, 348, 378, 387, 434, 452, 463, 507, 528, 579, 628, 699], "their_relative_intensities": [0, 2, 3, 2, 2, 24, 43, 12, 0, 40, 0, 99, 92, 100, 8, 41, 24, 9, 6, 1, 9, 30, 9, 2]}, "ground_state": {"method": "r²SCAN", "program": "dft", "energy_above_hull_meV_per_atom": 0, "magnetic_order": "none"}, "notes_on_the_results": {"notes": ["The second strongest line, at 302 cm⁻¹, is 99% as strong as the strongest, so a small error could make them change places.", "The Born charges, as means over directions and each element's atoms, are 2.52 for Sr, 5.30 for Zr and −2.63 for O."]}, "run_times": {"this_property": ["r²SCAN DFPT Γ-point phonons, permittivity and Born charges with their ground state (25 atoms, 32 k-points, 32-point k-mesh for the field's response in a reduced basis): 11 min on 16 vCPUs (Intel Xeon)."]}}